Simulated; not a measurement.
{"formula": "MgZnO2", "space_group": "P3m1", "property": "surface energy and band edges", "of": {"face": "(1 0 -1 1)", "terminations": ["Zn, with O at 0.34 Å beneath it as cut", "O, with Mg at 0.40 Å beneath it as cut"]}, "method": {"name": "r²SCAN on a slab", "program": "dft"}, "notes": ["The cut breaks 11.1 Mg–O (1.98 to 2.30 Å) and 5.6 Zn–O (2.04 Å) bonds per nm², for the two new faces together.", "The slab's two sides differ, so its energy and stress are their means, and any pair of numbers is in the order of the terminations.", "The slab is bare and stoichiometric. A learned potential (PET-OMat) chose its cut.", "The remaining notes are on the crystal's structure and ground state.", "The gap of an oxide of Zn, Cd, In or tetravalent Sn in r²SCAN is often half the real one."], "caution": "Some of these results are doubtful; see the notes after them.", "values": {"mean_surface_energy_J_per_m2": null, "ionisation_energy_eV": null, "electron_affinity_eV": null}, "structure": {"cell": {"a": 3.092, "c": 5.162}, "sites": [["Mg", "1a", 0, 0, 0], ["Zn", "1b", "1/3", "2/3", 0.4734], ["O", "1b", "1/3", "2/3", 0.834], ["O", "1c", "2/3", "1/3", 0.2823]], "relaxed_in": "r²SCAN", "starting_structure": "a calculated one from the Alexandria database", "slab": {"atoms": 40, "thickness_A": 23.8, "surface_cell": {"a": 3.09, "b": 6.02, "gamma": 75.1}}}, "ground_state": {"method": "r²SCAN", "program": "dft", "energy_above_hull_meV_per_atom": 89, "magnetic_order": "none"}, "notes_on_the_results": {"notes": ["As cut, the slab has an electric field inside, from a polar cut or from charge that passes between its sides, and it wasn't relaxed. Another termination of this face needn't have one. Such a field tilts a slab's levels, and makes its energy depend on its thickness. So its figures are unreliable, and none is given as a value.", "The remaining notes are on the crystal's structure and ground state.", "Another structure of this formula, one from the Materials Project in space group R-3m, lies 39 meV per atom below the crystal."], "on_the_method": {"known_error": "None applies, since it gives no value."}}, "run_times": {"this_property": ["The learned potential PET-OMat, first guess at the structure, which DFT may not use (4 atoms): 11 s on 4 vCPUs (AMD EPYC).", "The learned potential PET-OMat, screening and relaxations of candidate slabs, 5 runs (at most 128 atoms): from 32 s (1 face) to 4.2 min (12 faces) on 16 vCPUs (AMD EPYC), summing to 8.4 min.", "r²SCAN single point, 10 runs: from 16 s (40 atoms, 21 k-points, cell with vacuum) to 1.9 min (40 atoms, 162 k-points, cell with vacuum) on 16 vCPUs (AMD EPYC), summing to 8.9 min.", "r²SCAN single point, 10 runs: from 4 s (4 atoms, 256 k-points) to 92 s (4 atoms, 4,536 k-points) on 4 vCPUs (AMD EPYC), summing to 5.1 min.", "r²SCAN relaxation in a fixed cell, 2 runs (12 k-points, cell with vacuum): 12 s (28 atoms, 4 steps) and 21 s (44 atoms, 5 steps) on 16 vCPUs (AMD EPYC).", "r²SCAN single point with band energies (44 atoms, 16 k-points, bands at 38 k-points, cell with vacuum): 53 s on 16 vCPUs (AMD EPYC).", "r²SCAN single point with band energies, 2 runs (4 atoms, bands at 1 k-point): 3 s (243 k-points) and 5 s (196 k-points) on 4 vCPUs (AMD EPYC).", "HSE06 single point, 2 runs: 8 s (4 atoms, 243 k-points) and 23 s (28 atoms, 9 k-points, cell with vacuum) on 16 vCPUs (AMD EPYC).", "Together these used 5.5 vCPU-hours.", "These runs were for 5 cuts of its faces together."]}}